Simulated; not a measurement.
{"formula": "YSn3", "space_group": "Cmcm", "property": "Bader charges", "method": {"name": "r²SCAN, with Bader's analysis of the density", "program": "our DFT code", "known_error": "In our tests on over 100 crystals, our DFT code's and VASP's mean charges of an element differed by 0.01 e in the median, and by about 0.3 e at most, in perchlorates, where our DFT code's match a calculation with all the electrons."}, "notes": ["Sites are numbered by element in the order of the structure's list, and are given only where an element's atoms differ by 0.05 e or more.", "A Bader charge is not an oxidation state: in a salt it's usually smaller, and in an alloy it also counts how the atoms share the space.", "Our own script averages the atoms' charges, and gives any maximum of the density on a bond between two like atoms of a non-metal or metalloid to those atoms.", "Electrons between the atoms, as in an electride, count as an atom's unless the density has a maximum there.", "The values leave out spin–orbit coupling.", "The remaining notes are on the crystal's structure and ground state.", "r²SCAN puts grey tin, the reference for Sn, about 0.1 eV per atom too far below white tin, the metal (against the real difference in Mehl et al., arXiv:2010.07168). So a metal's formation energy can be about 0.1 eV too high for each Sn atom, as our fit to measured intermetallics also finds, with a wide scatter. That changes its energy above the hull only where elemental Sn is a competing phase."], "structure": {"cell": {"a": 4.397, "b": 22.288, "c": 4.37}, "sites": [["Y", "4c", 0, 0.0785, 0.25], ["Sn", "4c", 0, 0.4558, 0.25], ["Sn", "4c", 0, 0.6845, 0.25], ["Sn", "4c", 0, 0.814, 0.25]], "relaxed_in": "r²SCAN", "starting_structure": "a guess, made by putting other elements into another crystal's structure, and relaxing or resizing it with learned potentials"}, "values": {"mean_charges_e": {"Y": 1.55, "Sn": -0.52}, "charges_of_unlike_sites_e": {"Sn1": -0.98, "Sn2": -0.3, "Sn3": -0.27}, "mean_basin_volumes_Å3": {"Y": 17.2, "Sn": 29.9}}, "ground_state": {"method": "r²SCAN", "program": "our DFT code", "energy_above_hull_meV_per_atom": 4, "magnetic_order": "none"}, "run_times": {"this_property": ["Our DFT code, r²SCAN single point with Bader charges (8 atoms, 480 k-points): 44 s on 4 vCPUs (Intel Xeon)."]}}